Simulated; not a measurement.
{"formula": "NaMgInCl6", "space_group": "P-31c", "property": "spin–orbit splittings at the band edges", "method": {"name": "r²SCAN with spin–orbit coupling", "program": "dft", "known_error": "In our tests on 11 semiconductors with no atom heavier than tellurium, r²SCAN's split-off energies were typically 5% under the measured ones (in Carrier and Wei, arXiv:cond-mat/0403409), while its gaps are usually too narrow, and its spin splittings have had only one test against measurement (Sakano et al., arXiv:1205.3005)."}, "notes": ["The bands, and so the gap, were made self-consistent with spin–orbit coupling, with no atom moved.", "The crystal has an inversion, which with time reversal keeps every level twofold, so no band's spins are split.", "The remaining notes are on the crystal's structure and ground state.", "The gap of a halide in r²SCAN+rVV10 is typically 25 to 35% too narrow, by our tests."], "values": {"r²SCAN_gap_without_the_coupling_eV": 4.4, "r²SCAN_gap_with_the_coupling_eV": 4.4, "valence_top_at": "M", "conduction_bottom_at": "Γ", "valence_spin_splitting_meV": 0, "valence_spin_splitting_coefficient_α_eV_Å": 0, "conduction_spin_splitting_meV": 0, "conduction_spin_splitting_coefficient_α_eV_Å": 0}, "structure": {"cell": {"a": 6.422, "c": 12.085}, "sites": [["Na", "2b", 0, 0, 0], ["Mg", "2c", "1/3", "2/3", 0.25], ["In", "2d", "2/3", "1/3", 0.25], ["Cl", "12i", 0.0032, 0.3585, 0.1322]], "relaxed_in": "r²SCAN+rVV10", "starting_structure": "a calculated one from the Alexandria database"}, "ground_state": {"method": "r²SCAN+rVV10", "program": "dft", "energy_above_hull_meV_per_atom": 0, "magnetic_order": "none"}, "notes_on_the_results": {"notes": ["Without the coupling, neither edge is a threefold level that lies clear of the other bands, so no split-off energy is given."]}, "run_times": {"this_property": ["r²SCAN single point, 2 runs (18 atoms): 5 s (32 k-points) and 7 s (108 k-points) on 4 vCPUs (AMD EPYC).", "r²SCAN single point with band energies, 2 runs (18 atoms, 32 k-points): 5 s (bands at 35 k-points) and 10 s (bands at 30 k-points) on 16 vCPUs.", "r²SCAN+SOC single point with band energies (18 atoms, 32 k-points, with a search for the band edges over many further k-points): 18 s on 16 vCPUs (Intel Xeon).", "Together these used 9.6 vCPU-minutes."]}}